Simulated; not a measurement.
{"formula": "HoNiC2", "space_group": "Amm2", "property": "orbital make-up of the electronic states", "method": {"name": "r²SCAN, with Löwdin's projections of the states", "program": "our DFT code", "known_error": "In our tests on 61 crystals, our DFT code and VASP agreed within 0.05 eV on a centre and 1 point on a share nine times in ten, but another choice of orbitals often changes a share by 10 to 60% of itself, and typically moves a centre by 0.1 eV, or by 0.3 for an early metal's d and 0.7 for a metal's p."}, "notes": ["Our DFT code projects the states on free atoms' orbitals, made orthogonal by Löwdin's method, and our own script averages over energy, so counts and shares are approximate.", "A shell's centre is the mean energy of the middle 80% of its filled states, over all its element's atoms, and its marks are the means around their 10% and 90% points. Its count includes its share of the bonds, so a formally empty shell has one too.", "Energies are from the Fermi level, and states are counted down to −12 eV, or −17 for Ho 5d and C 2p. A shell may have gaps between its marks, so its centre is a mean and needn't be a level. Weight in a distant band can pull a mark far out, and the centre too.", "Densities of states are of both spins, and are converged to about 5%, except beside narrow peaks and in dips. Those at the Fermi level are averaged over about 0.1 eV, so beside a steep edge they take in its tail.", "The rest of the states lies in shells that aren't named, such as most elements' outer s, or in no orbital, as between the atoms. Most metals' empty p shells aren't projected on, so their neighbours' counts and shares take in part of that weight.", "The d shell of Ho is wide enough to take in part of the neighbours' states, so its weight in the filled states and at the Fermi level can be too high.", "The remaining notes are on the crystal's structure and ground state.", "Ho is calculated as trivalent, with its 4f electrons held in the core, so their moment and levels are left out. Its PAW file is pslibrary's, regenerated with an added f projector that was set by agreement with VASP."], "structure": {"cell": {"a": 3.558, "b": 4.472, "c": 5.96}, "sites": [["Ho", "2a", 0, 0, 0], ["Ni", "2b", 0.5, 0, 0.3906], ["C", "4e", 0.5, 0.153, 0.7001]], "relaxed_in": "r²SCAN", "starting_structure": "a measured one from the Crystallography Open Database"}, "values": {"filled_shells": {"Ho 5d": {"electrons_per_atom": 2.0, "centre_eV": -4.27, "lower_mark_eV": -11.2, "upper_mark_eV": -0.6}, "Ni 3d": {"electrons_per_atom": 8.7, "centre_eV": -2.96, "lower_mark_eV": -5.5, "upper_mark_eV": -1.6}, "C 2p": {"electrons_per_atom": 3.3, "centre_eV": -5.73, "lower_mark_eV": -10.6, "upper_mark_eV": -2.1}}, "states_at_the_fermi_level_per_eV_per_atom": 0.25, "mean_states_per_eV_per_atom_in_ranges_from_the_fermi_level": {"−1.5 to 0 eV": 0.24, "−0.3 to 0 eV": 0.24, "0 to 0.3 eV": 0.32, "0 to 1.5 eV": 0.29}, "shares_at_the_fermi_level_percent": {"Ho 5d": 38, "Ni 3d": 28, "C 2p": 27, "the rest": 7}, "states_at_the_fermi_level_per_eV_per_atom_of_its_element": {"Ho 5d": 0.39, "Ni 3d": 0.28, "C 2p": 0.14}}, "ground_state": {"method": "r²SCAN", "program": "our DFT code", "energy_above_hull_meV_per_atom": 0, "magnetic_order_without_4f_moments": "none"}, "notes_on_the_results": {"notes": ["Within 1.5 eV of the Fermi level the density of states, per eV and atom and averaged over about 0.1 eV, is highest (0.54) at the upper end of that range. Within 1.5 eV of the Fermi level it is lowest (0.19) at −1.20 eV."]}, "run_times": {"this_property": ["Our DFT code, r²SCAN single point with density of states (4 atoms, 10×10×10 k-mesh, 18×18×18 k-mesh for the density of states): 42 s on 4 vCPUs (AMD EPYC)."]}}